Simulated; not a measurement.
{"formula": "RaNp(PO4)2", "space_group": "C2/c", "property": "altermagnetism and spin splitting", "method": {"name": "r²SCAN+U (U = 1 eV on Np)", "program": "dft", "known_error": "Its classing of a given order agreed with a second analysis for all 137 antiferromagnets in our tests, so it is as sure as the calculated order and structure."}, "notes": ["These values belong to the calculated collinear order, which may well not be the real one, and another order would have others.", "In the calculated order, spins are opposed in all of the Np–Np pairs at 5.16 Å and in none at 5.41 Å. The real crystal's pattern can be another.", "The values leave out spin–orbit coupling.", "The remaining notes are on the crystal's structure and ground state.", "Nearly all the compounds of Ra from which the hull is built are copies of like elements' compounds, so a missing competing phase is likelier than usual.", "The moments on neptunium are the spins alone, without the orbital moment, which opposes the spin and is usually as large or larger. The real moments on neptunium, and their order, may be quite different, or they may vanish.", "With spin–orbit coupling a gap in r²SCAN+U is usually too narrow, so it needn't be nearer the real one than the gap without.", "r²SCAN+U can choose the wrong magnetic order, or give one to a crystal that really has none."], "caution": "The crystal's structure or ground state is in some doubt; see the notes after the results.", "values": {"is_altermagnet": false, "largest_spin_moment_within_a_sphere_μB": 2.68}, "structure": {"cell": {"a": 13.007, "b": 5.407, "c": 9.499, "beta": 102.92}, "sites": [["Ra", "4c", 0.25, 0.25, 0], ["Np", "4e", 0, 0.1863, 0.25], ["P", "8f", 0.0857, 0.2601, 0.6123], ["O", "8f", 0.03, 0.1838, 0.9086], ["O", "8f", 0.1071, 0.4866, 0.1875], ["O", "8f", 0.1186, 0.28, 0.466], ["O", "8f", 0.1481, 0.0506, 0.7049]], "relaxed_in": "r²SCAN+U (U = 1 eV on Np)", "starting_structure": "a guess, made by putting other elements into another crystal's structure, with its cell estimated from like compounds, by learned potentials and a fit to DFT's volumes"}, "ground_state": {"method": "r²SCAN+U", "program": "dft", "energy_above_hull_meV_per_atom": 0, "magnetic_order": "antiferromagnetic", "kind_of_order_is_decided_in_this_method": false}, "notes_on_the_results": {"notes": ["It isn't an altermagnet, since an inversion takes one spin's atoms to the other's, which makes the two spins' bands the same at every k-point. None of the orders that were searched is one.", "The remaining notes are on the crystal's structure and ground state.", "The magnetic order is undecided, since the lowest states are too close to rank with confidence.", "The gap depends on the order: in r²SCAN+U and on the same k-points, another state, with a net moment of 3.0 μB per formula unit, has a gap that is 0.11 eV narrower."]}}